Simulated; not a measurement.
{"formula": "SrAg12", "space_group": "I4/mmm", "property": "plasma frequency and Fermi velocity", "method": {"name": "r²SCAN", "program": "The DFT code and BoltzTraP2 26.3.1", "known_error": "In our tests on 28 metals, its plasma frequencies missed the measured ones by 13% in the median and were mostly too high, most of all in the magnets Fe and FeSn, at 1.7 and 2.6 times the measured."}, "notes": ["BoltzTraP2 interpolated the bands from 1503 irreducible k-points. The sums over the Fermi surface are at 300 K, without spin–orbit coupling. The plasma frequency is Drude's, unscreened. All electrons are taken to have one mean free path λ, which isn't calculated. Correlations that make electrons heavier are left out."], "values": {"plasma_frequency_eV": 5.98, "rms_fermi_velocity_1e5_m_per_s": 9.65, "resistivity_times_mean_free_path_1e-16_ohm_m2": 13.9, "lowest_plasma_frequency_eV": 5.79, "highest_plasma_frequency_eV": 6.08, "resistivity_times_mean_free_path_along_best_axis_1e-16_ohm_m2": 13.7, "resistivity_times_mean_free_path_along_worst_axis_1e-16_ohm_m2": 14.1}, "structure": {"cell": {"a": 9.566, "c": 5.506}, "sites": [["Sr", "2a", 0, 0, 0], ["Ag", "8f", 0.25, 0.25, 0.25], ["Ag", "8i", 0.3539, 0, 0], ["Ag", "8j", 0.2781, 0.5, 0]], "relaxed_in": "r²SCAN", "starting_structure": "a calculated one from the Alexandria database"}, "ground_state": {"method": "r²SCAN", "program": "dft", "energy_above_hull_meV_per_atom": 20, "magnetic_order": "none"}, "notes_on_the_results": {"notes": ["The plasma frequency is 6.08 eV in the ab plane and 5.79 along c, with a root mean square of 5.98. On their own k-mesh, these sums have 0.28 states per eV and atom at the Fermi level.", "The resistivity times λ is 13.7 × 10⁻¹⁶ Ω m² in the ab plane and 14.1 along c, with a harmonic mean of 13.9."]}, "run_times": {"this_property": ["r²SCAN single point with band energies (13 atoms, 160 k-points, bands at 42 k-points): 22 s on 4 vCPUs (AMD EPYC).", "r²SCAN single point with band energies, 10 runs (13 atoms, 160 k-points): from 11 s (bands at 94 k-points) to 39 s (bands at 320 k-points) on 16 vCPUs (AMD EPYC), summing to 4.9 min.", "BoltzTraP2, band interpolation and Boltzmann transport, 5 runs (13 atoms): from 9 s (5 bands, 42 irreducible k-points) to 23 s (6 bands, 1,503 irreducible k-points) on 4 vCPUs (Intel Xeon), summing to 71 s.", "Together these used 84 vCPU-minutes."]}}